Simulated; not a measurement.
{"formula": "Sc2Se3", "space_group": "C2/m", "property": "spin–orbit splittings at the band edges", "method": {"name": "r²SCAN with spin–orbit coupling", "program": "dft", "known_error": "In our tests on 11 semiconductors with no atom heavier than tellurium, r²SCAN's split-off energies were typically 5% under the measured ones (in Carrier and Wei, arXiv:cond-mat/0403409), while its gaps are usually too narrow, and its spin splittings have had only one test against measurement (Sakano et al., arXiv:1205.3005)."}, "notes": ["The bands, and so the gap, were made self-consistent with spin–orbit coupling, with no atom moved.", "The crystal has an inversion, which with time reversal keeps every level twofold, so no band's spins are split.", "Coordinates of k are in the reciprocal axes of the conventional cell."], "values": {"r²SCAN_gap_without_the_coupling_eV": 0.93, "r²SCAN_gap_with_the_coupling_eV": 0.79, "valence_top_at": "Γ", "conduction_bottom_at": "zone-boundary point k = (0, 1, 0)", "valence_split_off_energy_eV": 0.44, "valence_spin_splitting_meV": 0, "valence_spin_splitting_coefficient_α_eV_Å": 0, "conduction_spin_splitting_meV": 0, "conduction_spin_splitting_coefficient_α_eV_Å": 0}, "measured": ["Measured on Sc2Se3 (Fddd): band gap 2.13 eV."], "structure": {"cell": {"a": 6.67, "b": 11.542, "c": 6.667, "beta": 109.57}, "sites": [["Sc", "2a", 0, 0, 0], ["Sc", "2d", 0, 0.5, 0.5], ["Sc", "4g", 0, 0.3339, 0], ["Se", "4i", 0.2565, 0, 0.7515], ["Se", "8j", 0.2486, 0.3362, 0.7553]], "relaxed_in": "r²SCAN", "starting_structure": "a calculated one from the Alexandria database"}, "ground_state": {"method": "r²SCAN", "program": "dft", "energy_above_hull_meV_per_atom": 0, "magnetic_order": "none"}, "notes_on_the_results": {"notes": ["Without the coupling, the valence edge at Γ has three levels within 19 meV. With it, the second pair of levels there lies 11 meV lower than the first, and the third 446 meV lower. That fits one threefold level which the crystal field has split, with a split-off energy of 440 meV, though the levels' orbitals weren't examined.", "Without the coupling, the conduction edge isn't a threefold level that lies clear of the other bands, so it gets no split-off energy.", "The remaining notes are on the crystal's structure and ground state.", "At its size, the gap in r²SCAN is typically 20 to 40% too narrow, by our tests, and can be under half the real one."]}, "run_times": {"this_property": ["r²SCAN+SOC single point with band energies (10 atoms, 4×4×4 k-mesh, with a search for the band edges): 2.2 min on 16 vCPUs (AMD EPYC)."]}}